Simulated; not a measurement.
{"formula": "NaY3SiS7", "space_group": "P6_3", "property": "lattice thermal conductivity", "of": {"temperature_K": 300}, "method": {"name": "the phonons' Boltzmann equation with three-phonon, four-phonon and isotope scattering, and wave-like tunnelling between branches, on forces from r²SCAN", "program": "The DFT code, phono3py 4.13 and FourPhonon 1.3, with our own scripts for the force constants", "known_error": "In our test of r²SCAN near 300 K on 44 crystals that are bonded in three dimensions, it lay typically 13% above single crystals' measured values and 50% above polycrystals', and one in ten was off by a factor of 2."}, "notes": ["The conductivity is a mean over directions, for the perfect lattice as it is at 0 K, whether or not that survives to this temperature.", "The force constants were fitted to the forces in 58 randomly displaced supercells, with Born charges found by perturbation theory with r²SCAN.", "The strongest bonds set the cubic forces' share, which says little of a loosely held atom.", "The carriers' medians are weighted by the heat that each mode carries, and that of the free path needn't be the product of the other two. These medians follow whichever modes still carry the heat, so more scattering can raise them.", "Branches are counted from the lowest at each wavevector.", "The phonons' mesh has 275 wavevectors, and a listed mode's share of the heat is that of all its equivalent wavevectors together. The modes nearest Γ also stand for the longer waves that the mesh misses, so their shares, and those of the lowest frequencies, depend on the mesh.", "Tunnelling between branches is in the conductivity, and is left out of the shares of the heat and of the medians.", "An element's sites are numbered in the order in which the structure lists them.", "Wavevectors q are in the reciprocal axes of the conventional cell.", "The remaining notes are on the crystal's structure and ground state.", "The gap in r²SCAN is typically 20 to 30% too narrow, by our tests."], "structure": {"cell": {"a": 9.945, "c": 5.742}, "sites": [["Na", "2a", 0, 0, 0], ["Y", "6c", 0.1315, 0.3623, 0.2849], ["Si", "2b", "1/3", "2/3", 0.8727], ["S", "2b", "1/3", "2/3", 0.5055], ["S", "6c", 0.0971, 0.2612, 0.7472], ["S", "6c", 0.1087, 0.5853, 0.0223]], "relaxed_in": "r²SCAN", "starting_structure": "a measured one from the Crystallography Open Database"}, "values": {"conductivity_W_per_m_K": 2.0, "conductivity_by_axis_W_per_m_K": {"a": 1.8, "b": 1.8, "c": 2.4}, "isotopically_pure_conductivity_W_per_m_K": 2.0, "conductivity_in_100_nm_grains_W_per_m_K": 1.5, "conductivity_by_axis_within_one_100_nm_grain_W_per_m_K": {"a": 1.4, "b": 1.4, "c": 1.9}, "frequency_below_which_heat_is_carried_in_100_nm_grains_cm-1": {"50%": 54, "90%": 154}, "percent_of_heat_by_the_lowest_three_branches_in_100_nm_grains": 66, "lattice_thermal_diffusivity_mm2_per_s": 1.1, "isochoric_heat_capacity_MJ_per_m3_K": 1.8, "heat_carriers": {"median_free_path_nm": 30, "median_speed_km_per_s": 3.0, "median_lifetime_ps": 8.1, "percent_of_heat_capacity_that_carries_half_the_heat": 0.44}, "frequency_below_which_heat_is_carried_cm-1": {"50%": 47, "90%": 128}, "percent_of_heat_by_frequency_cm-1": {"0 to 50": 53, "50 to 75": 24, "75 to 100": 10, "100 to 125": 3, "125 to 150": 3, "150 to 175": 1, "175 to 200": 1, "200 to 225": 1, "over 225": 4}, "percent_of_heat_by_branch": {"1": 26, "2": 24, "3": 25, "4": 4, "5": 3, "6": 2, "7 to 72": 16}, "modes_that_carry_the_most_heat": [{"branch": 3, "at": "q = (1/5, 0, 0)", "equivalent_wavevectors": 6, "frequency_cm-1": 43, "speed_km_per_s": 5.3, "lifetime_ps": 13, "percent_of_heat": 8.0}, {"branch": 3, "at": "q = (1/5, 0, 1/11)", "equivalent_wavevectors": 12, "frequency_cm-1": 54, "speed_km_per_s": 5.3, "lifetime_ps": 8.2, "percent_of_heat": 7.9}, {"branch": 2, "at": "q = (1/5, 0, 1/11)", "equivalent_wavevectors": 12, "frequency_cm-1": 31, "speed_km_per_s": 3.2, "lifetime_ps": 16, "percent_of_heat": 5.5}, {"branch": 1, "at": "q = (1/5, 0, 1/11)", "equivalent_wavevectors": 12, "frequency_cm-1": 25, "speed_km_per_s": 2.8, "lifetime_ps": 20, "percent_of_heat": 5.4}, {"branch": 3, "at": "q = (0, 0, 1/11)", "equivalent_wavevectors": 2, "frequency_cm-1": 28, "speed_km_per_s": 5.1, "lifetime_ps": 42, "percent_of_heat": 5.2}, {"branch": 1, "at": "q = (1/5, 0, 0)", "equivalent_wavevectors": 6, "frequency_cm-1": 26, "speed_km_per_s": 3.2, "lifetime_ps": 23, "percent_of_heat": 5.0}, {"branch": 2, "at": "q = (1/5, 0, 0)", "equivalent_wavevectors": 6, "frequency_cm-1": 27, "speed_km_per_s": 3.4, "lifetime_ps": 19, "percent_of_heat": 4.7}, {"branch": 1, "at": "q = (1/5, 0, 2/11)", "equivalent_wavevectors": 12, "frequency_cm-1": 35, "speed_km_per_s": 2.8, "lifetime_ps": 13, "percent_of_heat": 2.6}], "heat_capacity_weighted_anharmonic_linewidth_percent_of_frequency": 1.8, "cubic_forces_at_classical_thermal_displacements_percent_of_harmonic": 16, "four_phonon_percent_of_heat_carrying_phonons_scattering": 5, "tunnelling_percent_of_conductivity": 15}, "ground_state": {"method": "r²SCAN", "program": "dft", "energy_above_hull_meV_per_atom": 60, "magnetic_order": "none"}, "notes_on_the_results": {"notes": ["The conductivity would be 4% higher without four-phonon scattering, and unchanged in the relaxation-time approximation.", "Our own correction for the longest sound waves, which phono3py's mesh samples poorly, gives 15% of the conductivity.", "The grains' walls are taken to scatter every phonon. The conductivity in grains includes 0.30 W/(m K) of tunnelling, which was calculated again with the walls' scattering added to the modes' widths. The values by axis within one grain include tunnelling.", "Tunnelling isn't calculated again for the mean values without four-phonon scattering and with one isotope of each element, but is held at 0.29 W/(m K).", "By the fitted force constants, the lowest optical mode at Γ is 60 cm⁻¹, moving the atoms mostly perpendicular to c, with 75% of its kinetic energy on Y and 24% on S (17% on S2); and the lowest mode of the waves that double the cell, at M, is 54 cm⁻¹, moving the atoms mostly perpendicular to c, with 61% of its kinetic energy on Y and 32% on S (18% on S2 and 10% on S3). A mode can be low because its atoms are heavy, so these shares needn't show which atom is held most loosely.", "A separate calculation of its harmonic spectrum, by frozen waves, found no imaginary mode at its own wavevectors."]}, "run_times": {"this_property": ["Drawing of randomly displaced supercells: 2 s on 4 vCPUs (AMD EPYC).", "r²SCAN single point, 62 runs: from 9 s (72 atoms, 3 k-points) to 60 s (120 atoms, 9 k-points) on 16 vCPUs (AMD EPYC), summing to 25 min.", "r²SCAN DFPT permittivity and Born charges with their ground state (24 atoms, 45 k-points, further k-points of its own for the field's response): 25 s on 16 vCPUs (AMD EPYC).", "phono3py and FourPhonon, phonon Boltzmann transport with three-phonon scattering and randomly sampled four-phonon processes, after a fit of force constants to given forces (24 atoms, 275 three-phonon q-points): 4.8 min on 16 vCPUs (AMD EPYC).", "Together these used 8.0 vCPU-hours."]}}